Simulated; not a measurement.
{"formula": "YAl8", "space_group": "Pnma", "property": "electric field gradients and quadrupole couplings", "method": {"name": "r²SCAN", "program": "dft", "known_error": "In our tests on 74 crystals, 83 quadrupole couplings of various elements lay typically 10% from the measured ones, and within 25% four times in five, though small ones can be far off."}, "notes": ["The gradients are for atoms at rest. Vzz is the tensor's principal value of largest size. A coupling is the size of eQVzz/h, for the isotope's tabulated quadrupole moment Q (Stone, IAEA, INDC(NDS)-0833, 2021). A site's number counts its element's sites in the structure's order."], "caution": "Some of these results are doubtful; see the notes after them.", "values": {"sites": {"Y1": {"Vzz_1e21_V_per_m2": -0.56, "asymmetry": 0.19}, "Y2": {"Vzz_1e21_V_per_m2": 2.27, "asymmetry": 0.36}, "Al1": {"Vzz_1e21_V_per_m2": -0.86, "asymmetry": 0.77, "Vzz_axis": "at 35° to its shortest bond (to Al)", "isotope": "27Al", "quadrupole_coupling_size_MHz": 3.06, "highest_NQR_line_MHz": 0.841}, "Al2": {"Vzz_1e21_V_per_m2": -1.13, "asymmetry": 0.87, "Vzz_axis": "towards a neighbouring Al", "isotope": "27Al", "quadrupole_coupling_size_MHz": 3.99, "highest_NQR_line_MHz": 1.08}, "Al3": {"Vzz_1e21_V_per_m2": 2.26, "asymmetry": 0.52, "Vzz_axis": "at 85° to its shortest bond (to Al)", "isotope": "27Al", "quadrupole_coupling_size_MHz": 7.99, "highest_NQR_line_MHz": 2.29}, "Al4": {"Vzz_1e21_V_per_m2": -1.09, "asymmetry": 0.49, "Vzz_axis": "towards a neighbouring Al", "isotope": "27Al", "quadrupole_coupling_size_MHz": 3.86, "highest_NQR_line_MHz": 1.11}, "Al5": {"Vzz_1e21_V_per_m2": 1.06, "asymmetry": 0.65, "Vzz_axis": "along c", "isotope": "27Al", "quadrupole_coupling_size_MHz": 3.75, "highest_NQR_line_MHz": 1.05}, "Al6": {"Vzz_1e21_V_per_m2": 0.48, "asymmetry": 0.72, "Vzz_axis": "towards a neighbouring Al", "isotope": "27Al", "quadrupole_coupling_size_MHz": 1.69, "highest_NQR_line_MHz": 0.469}, "Al7": {"Vzz_1e21_V_per_m2": -1.43, "asymmetry": 0.65, "Vzz_axis": "towards a neighbouring Al", "isotope": "27Al", "quadrupole_coupling_size_MHz": 5.06, "highest_NQR_line_MHz": 1.42}, "Al8": {"Vzz_1e21_V_per_m2": -1.08, "asymmetry": 0.29, "Vzz_axis": "at 13° to its shortest bond (to Al)", "isotope": "27Al", "quadrupole_coupling_size_MHz": 3.81, "highest_NQR_line_MHz": 1.13}, "Al9": {"Vzz_1e21_V_per_m2": 0.25, "asymmetry": 0.57, "Vzz_axis": "towards a neighbouring Al", "isotope": "27Al", "quadrupole_coupling_size_MHz": 0.874, "highest_NQR_line_MHz": 0.248}, "Al10": {"Vzz_1e21_V_per_m2": 1.5, "asymmetry": 0.9, "Vzz_axis": "towards a neighbouring Al", "isotope": "27Al", "quadrupole_coupling_size_MHz": 5.32, "highest_NQR_line_MHz": 1.43}, "Al11": {"Vzz_1e21_V_per_m2": 0.67, "asymmetry": 0.75, "Vzz_axis": "towards a neighbouring Al", "isotope": "27Al", "quadrupole_coupling_size_MHz": 2.37, "highest_NQR_line_MHz": 0.652}, "Al12": {"Vzz_1e21_V_per_m2": 0.99, "asymmetry": 0.53, "Vzz_axis": "at 90° to its shortest bond (to Al)", "isotope": "27Al", "quadrupole_coupling_size_MHz": 3.5, "highest_NQR_line_MHz": 1.0}, "Al13": {"Vzz_1e21_V_per_m2": 0.96, "asymmetry": 0.23, "Vzz_axis": "along b", "isotope": "27Al", "quadrupole_coupling_size_MHz": 3.4, "highest_NQR_line_MHz": 1.01}, "Al14": {"Vzz_1e21_V_per_m2": 1.07, "asymmetry": 0.1, "Vzz_axis": "at 65° to its shortest bond (to Al)", "isotope": "27Al", "quadrupole_coupling_size_MHz": 3.79, "highest_NQR_line_MHz": 1.13}, "Al15": {"Vzz_1e21_V_per_m2": 0.79, "asymmetry": 0.5, "Vzz_axis": "at 25° to its shortest bond (to Al)", "isotope": "27Al", "quadrupole_coupling_size_MHz": 2.8, "highest_NQR_line_MHz": 0.804}, "Al16": {"Vzz_1e21_V_per_m2": 0.65, "asymmetry": 0.8, "Vzz_axis": "at 62° to its shortest bond (to Al)", "isotope": "27Al", "quadrupole_coupling_size_MHz": 2.31, "highest_NQR_line_MHz": 0.631}}}, "structure": {"cell": {"a": 11.709, "b": 4.091, "c": 27.145}, "sites": [["Y", "4c", 0.022, 0.25, 0.2015], ["Y", "4c", 0.3998, 0.25, 0.9022], ["Al", "4c", 0.002, 0.25, 0.8855], ["Al", "4c", 0.0578, 0.25, 0.706], ["Al", "4c", 0.1171, 0.25, 0.3186], ["Al", "4c", 0.1596, 0.25, 0.5794], ["Al", "4c", 0.1654, 0.25, 0.9611], ["Al", "4c", 0.1756, 0.25, 0.1049], ["Al", "4c", 0.1793, 0.25, 0.4784], ["Al", "4c", 0.1794, 0.25, 0.8198], ["Al", "4c", 0.2783, 0.25, 0.6679], ["Al", "4c", 0.2946, 0.25, 0.2353], ["Al", "4c", 0.3163, 0.25, 0.3875], ["Al", "4c", 0.3507, 0.25, 0.7598], ["Al", "4c", 0.3568, 0.25, 0.5361], ["Al", "4c", 0.4078, 0.25, 0.1361], ["Al", "4c", 0.4503, 0.25, 0.028], ["Al", "4c", 0.4954, 0.25, 0.4596]], "relaxed_in": "r²SCAN", "starting_structure": "a calculated one from the Open Quantum Materials Database"}, "ground_state": {"method": "r²SCAN", "program": "dft", "energy_above_hull_meV_per_atom": 76, "magnetic_order": "none"}, "notes_on_the_results": {"notes": ["At Al4, a coarser mesh of k-points changes the gradient by 6%.", "At Al6, a coarser mesh of k-points changes the gradient by 6%.", "At Al9, a coarser mesh of k-points changes the gradient by 17%.", "At Al16, a coarser mesh of k-points changes the gradient by 8%.", "By Löwdin's projections, Al10's p orbital along the axis of Vzz holds 0.63 electrons, and the two across it 0.72 each on average; Al3's p orbital along the axis of Vzz holds 0.60 electrons, and the two across it 0.73 each on average; Al7's p orbital along the axis of Vzz holds 0.76 electrons, and the two across it 0.70 each on average. These counts move charge from anions to cations, so they compare only between sites with like neighbours, and to about 0.03 electron. In our tests an imbalance of under 0.2 electron followed the gradient poorly.", "At Y1 and Y2, a coarser mesh of k-points may change the gradient by up to a quarter, or by 0.04 × 10²¹ V/m² where it is small.", "Where the asymmetry is near 1, Vzz's sign and axis say little."]}, "run_times": {"this_property": ["r²SCAN single point with electric field gradients, 2 runs (72 atoms): 16 s (40 k-points) and 74 s (88 k-points) on 16 vCPUs.", "r²SCAN single point (72 atoms, 72 k-points): 52 s on 16 vCPUs (AMD EPYC).", "Together these used 38 vCPU-minutes."]}}